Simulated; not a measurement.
{"material": "A free film of monoclinic (P2₁/c) HfO2 with (011) faces, 12 layers of cations thick, at its crystal's own lattice, bare", "series": ["A free film of monoclinic (P2₁/c) HfO2 with (011) faces, at its crystal's own lattice, bare. What changes is the thickness.", "A free film of a compound in the phase monoclinic (P2₁/c) with (011) faces, 12 layers of cations thick, at its crystal's own lattice, bare. What changes is the compound.", "A free film of HfO2 with faces that come from the fluorite cube's {110}, 12 layers of cations thick, at its crystal's own lattice, bare. What changes is the phase and its face."], "method": "Plane-wave PAW DFT in VASP 6.6.1, with static nuclei and a 600 eV cutoff, on a neutral periodic film of Hf24O48 with 14 Å of vacuum and a dipole correction. It was cut from the crystal's r²SCAN+rVV10 structure (indexed on a cell of 5.087, 5.183 and 5.249 Å at 90.0°, 99.3° and 90.0°), with a face of 5.087 × 7.377 Å at 83.4°. Energies are on a 3×1 k-mesh that is shifted off Γ. Levels are on a 2×2 one with Γ, which can miss a band's edge, and so are HSE06's energies, as differences from r²SCAN+rVV10's. One-shot HSE06 is HSE06's energy and levels on r²SCAN+rVV10's orbitals, without self-consistency. There is no vibrational energy, substrate or electrode. The learned potential PET-MAD, with an electrostatic term of ours, relaxed 408 arrangements of a face on 2 cuts of the crystal, with the inside held, and then 20 whole films. It also relaxed 7 starts made from the forms that like films take at another thickness or strain, in a smaller cell or in a like compound. With steps from PET-MAD, r²SCAN+rVV10 relaxed 1 structure. No larger cell was searched, and no other phase unless this film or a like one fell into it. Every atom was free, with no symmetry. The other functionals' values are single points on that structure and on its crystal's. By our own marks, a film keeps its phase if at most a twentieth of its middle layers' bonds break, as few are new, and as vectors they lie within 0.42 Å of the crystal's on average. A bond that moves by over 1.2 Å counts as broken.", "known_errors": ["r²SCAN+rVV10's bare surface energies, as means over Wulff shapes, against 17 measured on oxides, nearly all by calorimetry on powders: 28% off on average (our mark is 25%), and 7 are too large in size; the changes between them are 79% off (mark 50%), and 37 of 49 go the right way. This missed our marks. The measurements disagree too: monoclinic ZrO2 has 3.45 J/m² by its heat of solution (Radha et al., 2009), and 1.93 by that of adsorbing water (Drazin and Castro, 2015).", "r²SCAN+rVV10's shifts of the outer atoms, against 18 from diffraction on TiO2, Al2O3, MgO and ZnO: 64% off on average (our mark is 40%), and 12 are too large in size; 16 of 18 have the right sign. This missed our marks.", "The crystals' ionisation energies in HSE06, one-shot or self-consistent, against 9 from photoemission on oxides and GaN: 7% off on average (our mark is 10%), and 3 are too large in size; the changes between them are 71% off (mark 50%), and 24 of 27 go the right way. This missed our marks.", "A search with twice the effort, from another seed, found a lower form, by over 0.02 J/m², in 0 of 40 bare films that keep their phase. The largest gain was 0.00 J/m², or 0% of their mean surface energy.", "The records give the forms so found, but a film with no such start may have missed as much.", "In PBEsol, Quantum ESPRESSO's energies for each area differ from VASP's by 1.1% on average, in 82 of our bare films.", "On average over the 348 of our bare HfO2 films that had both, one-shot HSE06 differs from self-consistent HSE06 by 0.3% in the energy for each area, +0.05 eV (+0.6%) in the ionisation energy and +0.13 eV (+2.5%) in the gap.", "Another code, our DFT code, with its own PAW files, puts the polar, antipolar and tetragonal crystals' r²SCAN+rVV10 energies over the monoclinic's within 2.1 meV per cation of VASP's, and within 3.5%."], "thickness_at_the_crystal's_density_nm": 2.2, "r²SCAN+rVV10_phase": "Of the 78 bonds that its middle has as cut, it has broken 0, and it has made 0 new. As vectors they lie 0.01 Å from the crystal's. The coordination there is 6.8. So it keeps its phase.", "energies": {"about": "The film's energy over that of its crystal, for the area of its two faces, so it's their mean.", "surface_energy_J_per_m2": {"r²SCAN+rVV10": 1.985, "r²SCAN": 1.751, "PBEsol": 1.634, "LDA": 1.834, "one-shot HSE06": 1.613, "spread_as_percent_of_the_main_value": 19}, "the_compound's_usual_phase": "monoclinic (P2₁/c)", "the_film's_energy_over_that_phase's_crystal_meV_per_cation": {"r²SCAN+rVV10": 384.8, "r²SCAN": 339.5, "PBEsol": 316.8, "LDA": 355.5, "one-shot HSE06": 312.7}}, "r²SCAN+rVV10_stress": {"about": "The film's stress beyond its crystal's, as the mean of its two faces. It's positive where a face would shrink, and x is along the cell's first axis.", "surface_stress_N_per_m": {"xx": -1.64, "yy": 2.11, "xy": 0.29}}, "levels_eV": {"the_top's_vacuum_over_the_bottom's": {"r²SCAN+rVV10": 0.0, "r²SCAN": 0.0, "PBEsol": 0.0, "LDA": 0.0}, "about_the_edges": "Against the vacuum beside each face. The film's own edges are its last filled and first empty levels, wherever in the film they lie. The crystal's edges are those of the bulk, placed by the mean potential at the middle layers' cations, so they leave out surface states and confinement.", "the_film's_own_edges": {"r²SCAN+rVV10": {"top": {"ionisation_energy": 6.34, "electron_affinity": 1.85}, "bottom": {"ionisation_energy": 6.34, "electron_affinity": 1.85}, "gap": 4.5}, "one-shot HSE06": {"top": {"ionisation_energy": 7.1, "electron_affinity": 1.6}, "bottom": {"ionisation_energy": 7.1, "electron_affinity": 1.6}, "gap": 5.5}}, "the_crystal's_edges": {"r²SCAN+rVV10": {"top": {"ionisation_energy": 6.36, "electron_affinity": 1.8}, "bottom": {"ionisation_energy": 6.36, "electron_affinity": 1.8}, "gap": 4.56}, "one-shot HSE06": {"top": {"ionisation_energy": 7.09, "electron_affinity": 1.34}, "bottom": {"ionisation_energy": 7.09, "electron_affinity": 1.34}, "gap": 5.75}}}, "r²SCAN+rVV10_structure": {"about": "Coordinations are Hoppe's effective ones, with their weighted bond lengths. An anion's charge is Bader's, with its hydrogens'. A face's anions are those down to 1.2 Å under its outer layer of cations.", "space_group_within_0.05_A": "P-1", "its_cut_leaves_two_like_faces": true, "the_crystal": {"coordination": 6.8, "bond_A": 2.125, "bader_charge_e": 2.65, "anions": ["4 O on 3 cations at 2.08 Å, -1.30 e", "4 O on 4 cations at 2.19 Å, -1.35 e"]}, "layers_of_cations_from_the_top": {"coordination": [5.3, 6.4, 6.8, 6.8, 6.8, 6.8, 6.8, 6.8, 6.8, 6.8, 6.4, 5.3], "bond_A": [2.062, 2.119, 2.123, 2.127, 2.125, 2.125, 2.125, 2.125, 2.127, 2.123, 2.119, 2.062], "bader_charge_e": [2.58, 2.64, 2.65, 2.65, 2.65, 2.65, 2.65, 2.65, 2.65, 2.65, 2.64, 2.58]}, "spacings_between_them_A": [1.256, 2.27, 1.482, 2.159, 1.515, 2.145, 1.515, 2.159, 1.482, 2.27, 1.256], "their_changes_from_the_crystal's_percent": [-17.6, 6.1, -2.8, 0.9, -0.6, 0.3, -0.6, 0.9, -2.8, 6.1, -17.6], "each_face's_anions_and_any_foreign_ones_inside": {"top": ["1 O on 2 cations at 1.97 Å, -1.22 e", "4 O on 3 cations at 2.11 Å, -1.32 e"], "bottom": ["1 O on 2 cations at 1.97 Å, -1.22 e", "4 O on 3 cations at 2.11 Å, -1.32 e"]}, "cell_A": [[5.087, 0.0, 0.0], [0.849, 7.328, 0.0], [0.0, 0.0, 34.7]], "fractional_positions": {"O": "0.0840 0.4951 0.7981; 0.6604 0.1283 0.7939; 0.5769 0.6503 0.7896; 0.0721 0.8557 0.7685; 0.2309 0.1681 0.7617; 0.7440 0.3691 0.7380; 0.6318 0.8850 0.7337; 0.2701 0.5085 0.7296; 0.1454 0.9983 0.6928; 0.7802 0.6278 0.6881; 0.6744 0.1441 0.6838; 0.1758 0.3441 0.6592; 0.3263 0.6646 0.6569; 0.8231 0.8667 0.6326; 0.7199 0.3841 0.6291; 0.3501 0.0076 0.6243; 0.2309 0.5006 0.5867; 0.8638 0.1252 0.5822; 0.7590 0.6429 0.5782; 0.2580 0.8440 0.5535; 0.4089 0.1649 0.5519; 0.9065 0.3657 0.5274; 0.8028 0.8841 0.5235; 0.4345 0.5077 0.5189; 0.3152 0.0006 0.4811; 0.9469 0.6243 0.4765; 0.8433 0.1426 0.4726; 0.3409 0.3434 0.4481; 0.4918 0.6643 0.4465; 0.9907 0.8654 0.4218; 0.8860 0.3831 0.4179; 0.5189 0.0077 0.4133; 0.3997 0.5007 0.3757; 0.0299 0.1242 0.3709; 0.9267 0.6416 0.3674; 0.4234 0.8437 0.3431; 0.5741 0.1642 0.3408; 0.0755 0.3642 0.3162; 0.9697 0.8805 0.3119; 0.6044 0.5100 0.3072; 0.4798 0.9998 0.2704; 0.1181 0.6233 0.2663; 0.0059 0.1392 0.2620; 0.5190 0.3403 0.2383; 0.6778 0.6526 0.2315; 0.1731 0.8579 0.2104; 0.0894 0.3800 0.2061; 0.6659 0.0132 0.2019", "Hf": "0.4348 0.9216 0.7822; 0.4275 0.3881 0.7801; 0.9123 0.6206 0.7518; 0.9020 0.0949 0.7381; 0.5111 0.4239 0.6842; 0.5119 0.8785 0.6747; 0.9873 0.1295 0.6411; 0.9919 0.5879 0.6325; 0.5904 0.9214 0.5788; 0.5958 0.3800 0.5704; 0.0703 0.6287 0.5354; 0.0769 0.0877 0.5265; 0.6729 0.4206 0.4735; 0.6795 0.8796 0.4646; 0.1540 0.1283 0.4296; 0.1594 0.5870 0.4212; 0.7579 0.9204 0.3675; 0.7626 0.3788 0.3589; 0.2380 0.6298 0.3253; 0.2388 0.0844 0.3158; 0.8479 0.4134 0.2619; 0.8376 0.8877 0.2482; 0.3224 0.1202 0.2199; 0.3151 0.5867 0.2178"}}, "run_times": ["a crystal's r²SCAN+rVV10 relaxation in VASP, with steps from PET-MAD (12 atoms): 473 s on 16 vCPUs (AMD EPYC).", "a search of the faces with the learned potential PET-MAD, 3 runs (72 atoms): 91 to 150 s each on 16 vCPUs (AMD EPYC, Intel Xeon).", "a film's r²SCAN+rVV10 relaxation in VASP, with steps from PET-MAD (72 atoms): 735 s on 32 vCPUs (AMD EPYC).", "relaxations with the learned potential PET-MAD, 3 runs (72 atoms): 27 to 46 s each on 8 vCPUs (AMD EPYC).", "a film's single points in VASP, in r²SCAN+rVV10, r²SCAN, PBEsol and the LDA, with Bader's charges by critic2 (72 atoms): 2,005 s on 32 vCPUs (Intel Xeon).", "a film's one-shot HSE06 single point in VASP, after one in r²SCAN+rVV10 (72 atoms): 2,008 s on 16 vCPUs (AMD EPYC).", "a crystal's single points in VASP, in r²SCAN+rVV10, r²SCAN, PBEsol and the LDA, with Bader's charges by critic2 (12 atoms): 224 s on 8 vCPUs (AMD EPYC).", "a crystal's one-shot HSE06 single point in VASP, after one in r²SCAN+rVV10, 2 runs (12 atoms): 135 to 172 s each on 8 vCPUs (AMD EPYC).", "a crystal's single points in VASP, in r²SCAN+rVV10, r²SCAN, PBEsol and the LDA, with Bader's charges by critic2 (12 atoms): 176 s on 16 vCPUs (AMD EPYC)."]}